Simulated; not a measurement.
{"formula": "BaSr3Mg8", "space_group": "R3m", "property": "orbital make-up of the electronic states", "method": {"name": "r²SCAN, with Löwdin's projections of the states", "program": "our DFT code", "known_error": "In our tests on 61 crystals, our DFT code and VASP agreed within 0.05 eV on a centre and 1 point on a share nine times in ten, but another choice of orbitals often changes a share by 10 to 60% of itself, and typically moves a centre by 0.1 eV, or by 0.3 for an early metal's d and 0.7 for a metal's p."}, "notes": ["Our DFT code projects the states on free atoms' orbitals, made orthogonal by Löwdin's method, and our own script averages over energy, so counts and shares are approximate.", "A shell's centre is the mean energy of the middle 80% of its filled states, over all its element's atoms, and its marks are the means around their 10% and 90% points. Its count includes its share of the bonds, so a formally empty shell has one too.", "Energies are from the Fermi level, and states are counted down to −17 eV. A shell may have gaps between its marks, so its centre is a mean and needn't be a level. Weight in a distant band can pull a mark far out, and the centre too.", "Densities of states are of both spins, and are converged to about 5%, except beside narrow peaks and in dips. Those at the Fermi level are averaged over about 0.1 eV, so beside a steep edge they take in its tail.", "The empty d shells of Ba and Sr are projected on for the shares, and not for the counts.", "The d shells of Ba and Sr are wide enough to take in part of the neighbours' states, so their weight at the Fermi level can be too high.", "These states are calculated without spin–orbit coupling, which would split Ba 5p."], "caution": "Some of these results are doubtful; see the notes after them.", "structure": {"cell": {"a": 6.482, "c": 31.766}, "sites": [["Ba", "3a", 0, 0, 0], ["Sr", "3a", 0, 0, 0.1252], ["Sr", "3a", 0, 0, 0.4996], ["Sr", "3a", 0, 0, 0.6242], ["Mg", "3a", 0, 0, 0.3119], ["Mg", "3a", 0, 0, 0.8125], ["Mg", "9b", 0.166, 0.834, 0.3967], ["Mg", "9b", 0.1674, 0.8326, 0.8946]], "relaxed_in": "r²SCAN", "starting_structure": "a calculated one from the Alexandria database"}, "values": {"filled_shells": {"Ba 5p": {"electrons_per_atom": 6.0, "centre_eV": -14.04, "lower_mark_eV": -14.1, "upper_mark_eV": -14.0}}, "states_at_the_fermi_level_per_eV_per_atom": 0.82, "mean_states_per_eV_per_atom_in_ranges_from_the_fermi_level": {"−1.5 to 0 eV": 0.57, "−0.3 to 0 eV": 0.81, "0 to 0.3 eV": 0.7, "0 to 1.5 eV": 0.73}, "shares_at_the_fermi_level_percent": {"Sr 4d": 37, "Ba 5d": 16, "the rest": 47}, "states_at_the_fermi_level_per_eV_per_atom_of_its_element": {"Ba 5d": 1.53, "Sr 4d": 1.22}}, "ground_state": {"method": "r²SCAN", "program": "our DFT code", "energy_above_hull_meV_per_atom": 7, "magnetic_order": "none"}, "notes_on_the_results": {"notes": ["Within 1.5 eV of the Fermi level the density of states, per eV and atom and averaged over about 0.1 eV, is highest (0.94) at +1.25 eV. Within 1.5 eV of the Fermi level it is lowest (0.30) at −1.10 eV.", "The rest of the states lies in shells that aren't named, such as most elements' outer s, or in no orbital, as between the atoms. At the Fermi level it is so large that the named shells are a poor description. Most metals' empty p shells aren't projected on, so their neighbours' counts and shares take in part of that weight."]}, "run_times": {"this_property": ["Our DFT code, r²SCAN single point with density of states, 2 runs (12 atoms, 7×7×7 k-mesh, 12×12×12 k-mesh for the density of states): 65 to 77 s each on 16 vCPUs (AMD EPYC).", "Of these, the runs added for the analysis of the shells (methods run: r²SCAN) used 21 vCPU-minutes.", "Of these, the runs added for the analysis of the Fermi level (methods run: r²SCAN) used 17 vCPU-minutes.", "A calculation may also rest on runs that weren't added for it."]}}